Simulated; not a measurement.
{"formula": "Ti10Al3Sb3", "space_group": "P-62m", "property": "orbital make-up of the electronic states", "method": {"name": "r²SCAN, with Löwdin's projections of the states", "program": "our DFT code", "known_error": "In our tests on 61 crystals, our DFT code and VASP agreed within 0.05 eV on a centre and 1 point on a share nine times in ten, but another choice of orbitals often changes a share by 10 to 60% of itself, and typically moves a centre by 0.1 eV, or by 0.3 for an early metal's d and 0.7 for a metal's p."}, "notes": ["Our DFT code projects the states on free atoms' orbitals, made orthogonal by Löwdin's method, and our own script averages over energy, so counts and shares are approximate.", "A shell's centre is the mean energy of the middle 80% of its filled states, over all its element's atoms, and its marks are the means around their 10% and 90% points. Its count includes its share of the bonds, so a formally empty shell has one too.", "Energies are from the Fermi level, and states are counted down to −17 eV. A shell may have gaps between its marks, so its centre is a mean and needn't be a level. Weight in a distant band can pull a mark far out, and the centre too.", "Densities of states are of both spins, and are converged to about 5%, except beside narrow peaks and in dips. Those at the Fermi level are averaged over about 0.1 eV, so beside a steep edge they take in its tail.", "The rest of the states lies in shells that aren't named, such as most elements' outer s, or in no orbital, as between the atoms. Most metals' empty p shells aren't projected on, so their neighbours' counts and shares take in part of that weight.", "These states are calculated without spin–orbit coupling, which would split Sb 5p."], "values": {"filled_shells": {"Ti 3d": {"electrons_per_atom": 3.0, "centre_eV": -1.39, "lower_mark_eV": -4.2, "upper_mark_eV": -0.3}, "Al 3p": {"electrons_per_atom": 2.6, "centre_eV": -2.25, "lower_mark_eV": -6.0, "upper_mark_eV": -0.9}, "Sb 5s": {"electrons_per_atom": 1.5, "centre_eV": -10.59, "lower_mark_eV": -11.3, "upper_mark_eV": -7.0}, "Sb 5p": {"electrons_per_atom": 3.7, "centre_eV": -4.0, "lower_mark_eV": -6.0, "upper_mark_eV": -1.9}}, "states_at_the_fermi_level_per_eV_per_atom": 0.62, "mean_states_per_eV_per_atom_in_ranges_from_the_fermi_level": {"−1.5 to 0 eV": 1.04, "−0.3 to 0 eV": 0.66, "0 to 0.3 eV": 0.77, "0 to 1.5 eV": 0.98}, "shares_at_the_fermi_level_percent": {"Ti 3d": 90, "Al 3p": 3, "Sb 5p": 2, "the rest": 6}, "states_at_the_fermi_level_per_eV_per_atom_of_its_element": {"Ti 3d": 0.89, "Al 3p": 0.089, "Sb 5s": 0.003, "Sb 5p": 0.056}}, "structure": {"cell": {"a": 7.868, "c": 5.299}, "sites": [["Ti", "3f", 0.2459, 0, 0], ["Ti", "3g", 0.7626, 0, 0.5], ["Ti", "4h", "1/3", "2/3", 0.2409], ["Al", "3f", 0.6103, 0, 0], ["Sb", "3g", 0.3993, 0, 0.5]], "relaxed_in": "r²SCAN", "starting_structure": "a calculated one, made by putting other elements into a structure from the Materials Project or the Crystallography Open Database and relaxing it with the learned potential PET-OMat"}, "ground_state": {"method": "r²SCAN", "program": "our DFT code", "energy_above_hull_meV_per_atom": 51, "magnetic_order": "none"}, "notes_on_the_results": {"notes": ["Within 1.5 eV of the Fermi level the density of states, per eV and atom and averaged over about 0.1 eV, is highest (1.69) at the upper end of that range. Within 1.5 eV of the Fermi level it is lowest (0.56) at +0.80 eV."]}, "run_times": {"this_property": ["Our DFT code, r²SCAN single point with density of states (16 atoms, 175 k-points, 1,300-point k-mesh for the density of states): 40 s on 16 vCPUs (AMD EPYC)."]}}